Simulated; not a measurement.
{"formula": "Ra2ZnSb2", "space_group": "Ibam", "property": "spin–orbit splittings at the band edges", "method": {"name": "r²SCAN with spin–orbit coupling", "program": "dft", "known_error": "In our tests on 11 semiconductors with no atom heavier than tellurium, r²SCAN's split-off energies were typically 5% under the measured ones (in Carrier and Wei, arXiv:cond-mat/0403409), while its gaps are usually too narrow, and its spin splittings have had only one test against measurement (Sakano et al., arXiv:1205.3005)."}, "notes": ["The bands, and so the gap, were made self-consistent with spin–orbit coupling, with no atom moved.", "The crystal has an inversion, which with time reversal keeps every level twofold, so no band's spins are split.", "Coordinates of k are in the reciprocal axes of the conventional cell.", "The remaining notes are on the crystal's structure and ground state.", "Nearly all the compounds of Ra from which the hull is built are copies of like elements' compounds, so a missing competing phase is likelier than usual.", "Without spin–orbit coupling, a narrow gap in r²SCAN+rVV10 of a compound of Sb, Te, Hg or Tl can be too wide as well as too narrow.", "With spin–orbit coupling a gap in r²SCAN+rVV10 is usually too narrow, so it needn't be nearer the real one than the gap without."], "structure": {"cell": {"a": 7.376, "b": 14.512, "c": 7.09}, "sites": [["Ra", "8j", 0.2006, 0.3623, 0], ["Zn", "4a", 0, 0, 0.25], ["Sb", "8j", 0.1995, 0.1077, 0]], "relaxed_in": "r²SCAN+rVV10", "starting_structure": "a guess, made by putting other elements into another crystal's structure, with its cell estimated from like compounds, by learned potentials and a fit to DFT's volumes"}, "values": {"r²SCAN_gap_without_the_coupling_eV": 0.79, "r²SCAN_gap_with_the_coupling_eV": 0.6, "valence_top_at": "near k = (0, 0, 0.1)", "conduction_bottom_at": "near k = (0, 0.99, 0.28)", "valence_spin_splitting_meV": 0, "valence_spin_splitting_coefficient_α_eV_Å": 0, "conduction_spin_splitting_meV": 0, "conduction_spin_splitting_coefficient_α_eV_Å": 0}, "ground_state": {"method": "r²SCAN+rVV10", "program": "dft", "energy_above_hull_meV_per_atom": 0, "magnetic_order": "none"}, "notes_on_the_results": {"notes": ["Without the coupling, neither edge is a threefold level that lies clear of the other bands, so no split-off energy is given."]}, "run_times": {"this_property": ["r²SCAN single point, 2 runs (10 atoms): 30 s (32 k-points) and 45 s (120 k-points) on 4 vCPUs (Intel Xeon).", "r²SCAN single point with band energies (10 atoms, 72 k-points, bands at 80 k-points): 13 s on 16 vCPUs (AMD EPYC).", "r²SCAN single point with band energies, 2 runs (10 atoms, 72 k-points): 83 s (bands at 29 k-points) and 1.7 min (bands at 42 k-points) on 4 vCPUs (Intel Xeon).", "r²SCAN+SOC single point with band energies (10 atoms, 48 k-points, with a search for the band edges over many further k-points): 5.6 min on 16 vCPUs (AMD EPYC).", "Together these used 1.9 vCPU-hours."]}}